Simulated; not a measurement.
{"formula": "Sr2TeO5", "space_group": "Cmcm", "property": "spin–orbit splittings at the band edges", "method": {"name": "r²SCAN with spin–orbit coupling", "program": "dft", "known_error": "In our tests on 11 semiconductors with no atom heavier than tellurium, r²SCAN's split-off energies were typically 5% under the measured ones (in Carrier and Wei, arXiv:cond-mat/0403409), while its gaps are usually too narrow, and its spin splittings have had only one test against measurement (Sakano et al., arXiv:1205.3005)."}, "notes": ["The bands, and so the gap, were made self-consistent with spin–orbit coupling, with no atom moved.", "The crystal has an inversion, which with time reversal keeps every level twofold, so no band's spins are split.", "Coordinates of k are in the reciprocal axes of the conventional cell.", "The remaining notes are on the crystal's structure and ground state.", "The gap in r²SCAN is typically 20 to 30% too narrow, by our tests."], "values": {"r²SCAN_gap_without_the_coupling_eV": 2.84, "r²SCAN_gap_with_the_coupling_eV": 2.84, "valence_top_at": "near k = (0.5, 0, 0)", "conduction_bottom_at": "Γ", "valence_spin_splitting_meV": 0, "valence_spin_splitting_coefficient_α_eV_Å": 0, "conduction_spin_splitting_meV": 0, "conduction_spin_splitting_coefficient_α_eV_Å": 0}, "structure": {"cell": {"a": 4.074, "b": 12.224, "c": 10.902}, "sites": [["Sr", "8f", 0, 0.1398, 0.0753], ["Te", "4c", 0, 0.841, 0.25], ["O", "4c", 0, 0.3123, 0.25], ["O", "8f", 0, 0.0513, 0.627], ["O", "8f", 0, 0.2674, 0.6211]], "relaxed_in": "r²SCAN", "starting_structure": "a calculated one from the Alexandria database"}, "ground_state": {"method": "r²SCAN", "program": "dft", "energy_above_hull_meV_per_atom": 120, "magnetic_order": "none"}, "notes_on_the_results": {"notes": ["Without the coupling, neither edge is a threefold level that lies clear of the other bands, so no split-off energy is given."]}, "run_times": {"this_property": ["r²SCAN+SOC single point with band energies (16 atoms, 48 k-points, with a search for the band edges over many further k-points): 16 s on 16 vCPUs (AMD EPYC)."]}}